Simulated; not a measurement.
{"formula": "Y2NiPd3Ge4", "space_group": "P-4m2", "property": "electric field gradients and quadrupole couplings", "method": {"name": "r²SCAN", "program": "our DFT code", "known_error": "In our tests on 74 crystals, 83 quadrupole couplings of various elements lay typically 10% from the measured ones, and within 25% four times in five, though small ones can be far off."}, "notes": ["The gradients are for atoms at rest. Vzz is the tensor's principal value of largest size. A coupling is the size of eQVzz/h, for the isotope's tabulated quadrupole moment Q (Stone, IAEA, INDC(NDS)-0833, 2021). A site's number counts its element's sites in the structure's order.", "The gradient at Ni is less sure than the known error says. In our repeats of gradients over 0.3 × 10²¹ V/m² that passed our other checks, our DFT code's and VASP's sizes differed by over a quarter at 17 of 48 sites of Ni and 12 of 44 of Ir, against 4% of all others."], "caution": "Some of these results are doubtful; see the notes after them.", "structure": {"cell": {"a": 4.143, "c": 10.362}, "sites": [["Y", "2g", 0, 0.5, 0.2404], ["Ni", "1a", 0, 0, 0], ["Pd", "1b", 0.5, 0.5, 0], ["Pd", "2g", 0, 0.5, 0.6387], ["Ge", "1c", 0.5, 0.5, 0.5], ["Ge", "1d", 0, 0, 0.5], ["Ge", "2g", 0, 0.5, 0.874]], "relaxed_in": "r²SCAN", "starting_structure": "a calculated one from the Alexandria database"}, "values": {"sites": {"Y": {"Vzz_1e21_V_per_m2": 3.0, "asymmetry": 0.03}, "Ni": {"Vzz_1e21_V_per_m2": -0.31, "asymmetry": 0.0, "isotope": "61Ni", "quadrupole_coupling_size_MHz": 1.21, "highest_NQR_line_MHz": 0.605}, "Pd1": {"Vzz_1e21_V_per_m2": 1.18, "asymmetry": 0.0, "isotope": "105Pd", "quadrupole_coupling_size_MHz": 18.8, "highest_NQR_line_MHz": 5.64}, "Pd2": {"Vzz_1e21_V_per_m2": -1.48, "asymmetry": 0.09, "isotope": "105Pd", "quadrupole_coupling_size_MHz": 23.6, "highest_NQR_line_MHz": 7.06}, "Ge1": {"Vzz_1e21_V_per_m2": -7.97, "asymmetry": 0.0, "Vzz_axis": "along c", "isotope": "73Ge", "quadrupole_coupling_size_MHz": 37.8, "highest_NQR_line_MHz": 6.3}, "Ge2": {"Vzz_1e21_V_per_m2": -8.31, "asymmetry": 0.0, "Vzz_axis": "along c", "isotope": "73Ge", "quadrupole_coupling_size_MHz": 39.4, "highest_NQR_line_MHz": 6.56}, "Ge3": {"Vzz_1e21_V_per_m2": -0.5, "asymmetry": 0.56, "Vzz_axis": "at right angles to c", "isotope": "73Ge", "quadrupole_coupling_size_MHz": 2.36, "highest_NQR_line_MHz": 0.383}}}, "ground_state": {"method": "r²SCAN", "program": "our DFT code", "energy_above_hull_meV_per_atom": 59, "magnetic_order": "none"}, "notes_on_the_results": {"notes": ["At Ge3, a coarser mesh of k-points changes the gradient by 8%.", "By Löwdin's projections, Ge1's p orbital along the axis of Vzz holds 1.11 electrons, and the two across it 0.88 each on average; Ge2's p orbital along the axis of Vzz holds 1.12 electrons, and the two across it 0.88 each on average; Ge3's p orbital along the axis of Vzz holds 1.09 electrons, and the two across it 1.05 each on average. These counts move charge from anions to cations, so they compare only between sites with like neighbours, and to about 0.03 electron. In our tests such counts followed large changes of a gradient, but not always those of about 10%.", "The gradient at Pd1 and Pd2 is what is left of large parts that cancel. In our repeats of gradients over 0.3 × 10²¹ V/m² that passed our other checks, our DFT code's and VASP's sizes differed by over a quarter at 3 of 36 sites of Pd and 12 of 55 of Pt.", "At Y, Ni, Pd1 and Pd2, a coarser mesh of k-points may change the gradient by up to a quarter, or by 0.04 × 10²¹ V/m² where it is small."]}, "run_times": {"this_property": ["Our DFT code, r²SCAN single point with electric field gradients (10 atoms, 2,250 k-points): 37 s on 16 vCPUs (AMD EPYC).", "Our DFT code, r²SCAN single point with electric field gradients (10 atoms, 1,014 k-points): 55 s on 4 vCPUs (AMD EPYC).", "Our DFT code, r²SCAN single point (10 atoms, 486 k-points): 57 s on 4 vCPUs (AMD EPYC).", "Together these used 17 vCPU-minutes."]}}